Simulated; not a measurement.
{"formula": "Sc4CoGa3", "space_group": "P4/mmm", "property": "magnetic moments under pressure", "method": {"name": "r²SCAN, from cells of slightly less and more volume with the shape and atoms relaxed, at 0 K", "program": "dft", "known_error": "In our tests of r²SCAN on three strongly magnetic metals, the net moment's fall with pressure was within 12% of the measured one in two of them, but three times too small in YFe₂, and in 29 crystals whose d ln m/d ln V was 1 or more, another meta-GGA found no magnetic order in half, and typically differed by a factor of two in the rest."}, "notes": ["The remaining notes are on the crystal's structure and ground state.", "r²SCAN puts the magnetic metals Cr, Fe and Co too low in energy beside many of their compounds, so one that has been made can seem unstable, most of all where that element is among its competing phases.", "r²SCAN can give a metal moments that are too large, or that the real one lacks, and can choose the wrong order."], "caution": "The crystal's structure or ground state is in some doubt; see the notes after the results.", "values": {"log_moment_slope_with_log_volume": 1.54, "hydrostatic_bulk_modulus_GPa": 87.3}, "structure": {"cell": {"a": 3.238, "c": 13.692}, "sites": [["Sc", "2g", 0, 0, 0.1105], ["Sc", "2g", 0, 0, 0.3687], ["Co", "1c", 0.5, 0.5, 0], ["Ga", "1d", 0.5, 0.5, 0.5], ["Ga", "2h", 0.5, 0.5, 0.2385]], "relaxed_in": "r²SCAN", "starting_structure": "a calculated one from the Alexandria database"}, "ground_state": {"method": "r²SCAN", "program": "dft", "energy_above_hull_meV_per_atom": 19, "magnetic_order": "antiferromagnetic", "kind_of_order_is_decided_in_this_method": false}, "notes_on_the_results": {"notes": ["With 2% less and more volume (steps of 0.02 in ln V), and the shape and atoms relaxed, in the same magnetic order, the pressure changes by +1.82 and −1.67 GPa, which is a bulk modulus of 87.3 GPa. Each 1% of volume changes a by 0.30% and c by 0.39%.", "The integral of the spin density's size, which is 0.30 μB per atom, changes by −3.17% when squeezed and by +2.97% when stretched, so d ln m/d ln V is 1.54.", "The remaining notes are on the crystal's structure and ground state.", "The magnetic order is undecided, since the lowest states are too close to rank with confidence."]}, "run_times": {"this_property": ["r²SCAN relaxation in a fixed cell, 7 runs (16 atoms, 324 k-points, spin-polarised): from 37 s to 70 s (both of those: 3 steps) on 16 vCPUs (Intel Xeon), summing to 5.3 min."]}}